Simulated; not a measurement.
{"material": "amorphous SiO₂/largely crystalline HfO₂ with an oxide layer of 50% Mo and 50% P", "family": "dipole layers between amorphous silica and largely crystalline hafnia", "design": {"dopant": "Mo", "codopant": "P", "share": 50}, "added_cations_1e14_per_cm2": {"Mo": 3.63, "P": 3.63}, "method": "Learned potentials made this structure. NEP89 quenched the two films, and PET-MAD relaxed them, and then, with every mass set to 25 u, melted the middle of the stack at 5000 K, held it at 3200 K for 4.5 ps, cooled it to 1400 K in 9 ps and then to 100 K, and relaxed it. r²SCAN at 500 eV (PAW, Γ point, dipole correction) then relaxed it for up to 12 steps, towards 0.12 eV/Å. Atoms tagged 0 stayed where the potentials put them, and those tagged 2 moved as one body. The undoped stacks' and crystalline oxides' values were calculated beforehand in the DFT code, with the same PAW files. A threshold shift is the vacuum step of a blank, which is the same stack with a layer of HfO₂, less this stack's. In trials with P alone, no chain of bonds joined the silica to the hafnia in 3 of 16 cells. The shift of such a cell is that of two separate faces with the oxide between them, and not of a bonded gate stack.", "check_against_measurements": "This method missed its check: for six elements, differences between mean shifts were 0.32 V off, where 0.25 was allowed and predicting no change gives 0.44. That supports a large change's direction, and not its size. The other quantities are unchecked. No measured shift was compared for Mo. No measured shift was compared for P.", "limits": "There is no silicon channel, gate metal or fixed charge, and the layer was put at the interface by hand. The potentials have no explicit long-range electrostatics. PET-MAD's energies favour large dipoles more than r²SCAN's do, so it probably exaggerates differences between layers. The slab's free faces can set its gap. The melt's height is fixed by an assumed volume for each oxide, which the added thickness mostly repeats.", "note": "This is one small glass. Its step scatters from glass to glass by 0.6 to 1.2 V, depending on the layer, so only the mean of many is a prediction. A state's shares are as the DFT code divides it among the atoms, and another division would give other shares.", "zero_of_the_shifts": "The blank only adds HfO₂ to HfO₂, which should shift nothing, yet its vacuum step lies 0.26 ± 0.05 V from that of the stack with no layer, for an unknown cause. So the zero of these shifts is unsure by about that much, and those from the blank were mostly more negative than the measured ones.", "threshold_shift_of_all_cells_V": {"mean": -0.335, "standard_error": 0.084, "cells": 124, "mean_from_the_stack_with_no_layer": -0.061}, "r2SCAN": {"vacuum_step_hafnia_less_silica_eV": -0.099, "slab_gap_eV": 1.143, "highest_filled_state_shares": {"O": 0.95, "Si": 0.0, "Hf": 0.05, "P": 0.0, "Mo": 0.0}, "lowest_empty_state_shares": {"O": 0.37, "Si": 0.02, "Hf": 0.0, "P": 0.01, "Mo": 0.61}, "threshold_shift_V": -1.545, "largest_force_left_eV_per_angstrom": 0.095, "dopants": {"Mo": {"effective_coordination_number": 3.62, "oxygen_bond_angstrom": 1.762, "share_of_its_oxygens_on_Si": 0.19, "share_of_its_oxygens_on_Hf": 0.25}, "P": {"effective_coordination_number": 3.97, "oxygen_bond_angstrom": 1.537, "share_of_its_oxygens_on_Si": 0.06, "share_of_its_oxygens_on_Hf": 0.69}}, "Si_O_Si_bridges": 46, "oxygens_on_one_Si": 4, "O_O_bonds": 0}, "structure_from_the_learned_potentials": {"cell_angstrom": [10.5, 10.5, 30.0], "elements": "O Si Si O O Si Si O O Si O O Si O O O O O Si O O O O O O O O O Si O O Si O O O Si Si O O O Si O O O Si O O Si O O Si Si Si O Si O O O O Si O O Si Si Si O Si Si O O O O O O Hf O Hf Hf O O O O Hf Hf O Hf O O O O O O Hf Hf O O Hf Hf O O Hf O O Hf Hf O O O O Hf Hf O O Hf O O Hf O O O O O Hf O O Hf O Hf O Hf O O O O Hf O O O Hf O O O O Hf O O O O O O P O O O O P O Mo O O O O Mo O O O O O P P Mo Mo O O", "tags": "011101000001011010001111010101010000000011110111101000111001010111011001112211222121221112221211221122122221111211211122121212111222221211221121111111111111111111111111111111", "positions_angstrom": [[0.079, 10.281, 7.37], [8.048, 2.92, 11.371], [7.253, 5.639, 10.341], [0.795, 3.717, 9.528], [1.404, 2.57, 7.166], [6.623, 3.18, 8.799], [5.028, 10.358, 6.735], [2.867, 2.865, 5.056], [10.083, 4.404, 7.39], [9.795, 4.608, 5.779], [2.537, 8.238, 8.139], [7.686, 2.49, 9.842], [1.362, 2.436, 5.545], [8.939, 8.379, 11.564], [3.588, 0.521, 9.984], [9.0, 10.304, 5.211], [8.354, 6.711, 9.771], [5.268, 10.115, 8.314], [1.043, 3.939, 7.966], [8.203, 4.44, 5.427], [8.422, 9.301, 8.978], [5.961, 6.403, 10.982], [1.345, 2.011, 11.431], [0.136, 8.546, 9.73], [4.459, 1.349, 6.431], [0.186, 10.268, 12.089], [0.972, 0.906, 5.155], [3.332, 6.644, 11.694], [0.024, 10.211, 5.733], [1.425, 4.829, 11.817], [4.045, 9.175, 6.202], [4.146, 2.031, 10.325], [6.815, 3.069, 7.21], [0.403, 8.743, 5.212], [2.076, 5.134, 7.571], [9.358, 0.05, 8.423], [3.682, 5.298, 7.793], [0.218, 3.483, 5.018], [10.279, 6.094, 5.329], [7.656, 1.917, 5.092], [4.437, 6.734, 10.493], [0.843, 7.553, 12.351], [7.881, 4.547, 11.413], [5.821, 10.147, 10.987], [0.621, 7.326, 5.952], [4.046, 5.655, 9.337], [7.153, 2.137, 12.546], [4.72, 9.839, 9.796], [4.376, 8.284, 10.001], [2.228, 7.192, 5.741], [10.218, 8.764, 12.483], [4.264, 2.882, 5.902], [7.805, 0.562, 5.956], [8.265, 0.832, 7.501], [10.496, 1.139, 11.228], [5.252, 2.444, 9.231], [6.709, 4.772, 9.089], [6.435, 10.212, 5.952], [4.238, 3.925, 7.16], [1.724, 6.417, 11.512], [4.31, 6.599, 7.04], [1.473, 6.53, 9.898], [3.308, 7.849, 6.75], [1.654, 3.507, 10.886], [1.154, 7.688, 8.808], [10.033, 0.803, 9.7], [7.058, 3.302, 5.64], [9.036, 8.178, 9.967], [4.854, 10.485, 16.723], [5.545, 3.432, 5.023], [0.199, 7.421, 7.536], [9.446, 2.258, 11.769], [9.479, 6.75, 21.334], [8.498, 0.367, 18.718], [4.287, 3.791, 23.456], [0.405, 3.794, 24.931], [3.055, 9.058, 20.551], [4.902, 5.677, 20.634], [5.702, 5.546, 22.973], [3.173, 5.541, 23.168], [2.847, 0.29, 24.979], [4.742, 1.831, 11.825], [6.951, 2.04, 24.557], [1.033, 1.717, 20.913], [8.424, 5.542, 23.169], [6.952, 9.04, 24.557], [5.84, 2.263, 16.601], [1.161, 0.587, 17.419], [10.12, 5.375, 19.3], [8.096, 7.29, 24.98], [5.656, 3.794, 24.928], [5.7, 2.044, 22.971], [3.121, 3.788, 18.804], [1.702, 9.039, 24.558], [3.415, 2.086, 17.158], [2.516, 5.067, 20.192], [1.701, 5.54, 24.559], [4.288, 7.292, 23.458], [7.135, 3.257, 20.762], [6.467, 6.087, 17.529], [1.701, 2.04, 24.557], [0.406, 0.294, 24.93], [1.74, 10.453, 20.796], [9.539, 3.791, 23.457], [9.538, 7.293, 23.457], [0.405, 7.296, 24.933], [0.451, 2.045, 22.973], [8.15, 3.599, 18.392], [4.509, 3.845, 21.443], [8.456, 5.196, 20.556], [6.07, 8.97, 17.232], [3.174, 9.04, 23.169], [1.802, 1.004, 14.849], [0.861, 5.979, 20.898], [8.097, 0.29, 24.979], [9.64, 3.723, 21.368], [5.394, 2.17, 20.702], [5.202, 3.88, 19.039], [2.846, 7.288, 24.981], [3.173, 2.043, 23.168], [6.736, 6.115, 20.328], [8.423, 9.042, 23.168], [8.551, 1.898, 20.189], [2.847, 3.79, 24.982], [1.641, 4.0, 17.558], [9.537, 0.292, 23.455], [7.209, 4.44, 15.406], [6.473, 3.999, 17.385], [9.694, 0.746, 21.296], [4.287, 0.292, 23.456], [5.655, 0.295, 24.929], [0.452, 5.546, 22.974], [8.424, 2.042, 23.167], [5.655, 7.294, 24.932], [6.255, 9.361, 20.947], [0.452, 9.044, 22.972], [1.009, 8.556, 16.309], [10.44, 2.391, 19.288], [6.952, 5.54, 24.558], [5.702, 9.044, 22.974], [2.78, 2.336, 20.042], [4.774, 7.57, 16.585], [8.097, 3.79, 24.981], [10.18, 3.862, 17.841], [7.413, 9.428, 15.572], [7.648, 7.307, 14.349], [5.152, 0.459, 13.956], [5.538, 9.019, 19.142], [9.398, 5.086, 13.783], [1.743, 7.648, 20.875], [4.793, 1.389, 17.318], [2.252, 3.608, 14.816], [5.151, 1.302, 18.799], [2.727, 8.988, 18.552], [4.246, 6.394, 18.754], [4.918, 6.257, 17.381], [4.469, 7.558, 21.32], [8.456, 5.651, 15.045], [10.408, 2.728, 16.159], [4.461, 4.946, 16.743], [10.193, 8.98, 18.894], [9.458, 5.543, 16.486], [1.161, 9.412, 17.751], [8.14, 8.919, 20.322], [6.917, 0.726, 20.846], [9.492, 8.887, 13.995], [7.964, 8.57, 17.88], [3.183, 3.311, 10.392], [7.927, 8.863, 14.276], [8.68, 9.364, 18.967], [6.02, 0.675, 12.554], [1.709, 2.379, 15.83], [4.481, 0.084, 21.296], [7.28, 9.654, 13.124]]}, "structure_after_r2SCAN": {"cell_angstrom": [10.5, 10.5, 30.0], "elements": "O Si Si O O Si Si O O Si O O Si O O O O O Si O O O O O O O O O Si O O Si O O O Si Si O O O Si O O O Si O O Si O O Si Si Si O Si O O O O Si O O Si Si Si O Si Si O O O O O O Hf O Hf Hf O O O O Hf Hf O Hf O O O O O O Hf Hf O O Hf Hf O O Hf O O Hf Hf O O O O Hf Hf O O Hf O O Hf O O O O O Hf O O Hf O Hf O Hf O O O O Hf O O O Hf O O O O Hf O O O O O O P O O O O P O Mo O O O O Mo O O O O O P P Mo Mo O O", "tags": "011101000001011010001111010101010000000011110111101000111001010111011001112211222121221112221211221122122221111211211122121212111222221211221121111111111111111111111111111111", "positions_angstrom": [[0.079, 10.281, 7.37], [8.099, 2.976, 11.358], [7.328, 5.668, 10.31], [0.786, 3.756, 9.528], [1.404, 2.57, 7.166], [6.658, 3.197, 8.802], [5.028, 10.358, 6.735], [2.867, 2.865, 5.056], [10.083, 4.404, 7.39], [9.795, 4.608, 5.779], [2.537, 8.238, 8.139], [7.736, 2.523, 9.832], [1.362, 2.436, 5.545], [9.069, 8.35, 11.589], [3.602, 0.535, 9.966], [9.0, 10.304, 5.211], [8.417, 6.742, 9.738], [5.268, 10.115, 8.314], [1.043, 3.939, 7.966], [8.203, 4.44, 5.427], [8.436, 9.327, 9.032], [6.035, 6.434, 10.936], [1.371, 2.066, 11.402], [0.175, 8.585, 9.703], [4.459, 1.349, 6.431], [0.325, 10.3, 11.96], [0.972, 0.906, 5.155], [3.424, 6.632, 11.677], [0.024, 10.211, 5.733], [1.497, 4.855, 11.81], [4.045, 9.175, 6.202], [4.152, 2.047, 10.307], [6.815, 3.069, 7.21], [0.403, 8.743, 5.212], [2.076, 5.134, 7.571], [9.358, 0.05, 8.423], [3.682, 5.298, 7.793], [0.218, 3.483, 5.018], [10.279, 6.094, 5.329], [7.656, 1.917, 5.092], [4.505, 6.747, 10.47], [1.025, 7.646, 12.322], [7.998, 4.606, 11.372], [5.844, 10.199, 10.988], [0.621, 7.326, 5.952], [4.087, 5.662, 9.324], [7.12, 2.326, 12.516], [4.751, 9.863, 9.811], [4.415, 8.302, 9.993], [2.228, 7.192, 5.741], [10.382, 8.819, 12.428], [4.264, 2.882, 5.902], [7.805, 0.562, 5.956], [8.265, 0.832, 7.501], [10.536, 1.184, 11.173], [5.296, 2.455, 9.246], [6.764, 4.792, 9.07], [6.435, 10.212, 5.952], [4.238, 3.925, 7.16], [1.818, 6.44, 11.516], [4.31, 6.599, 7.04], [1.509, 6.549, 9.905], [3.308, 7.849, 6.75], [1.687, 3.552, 10.859], [1.165, 7.684, 8.807], [10.053, 0.858, 9.652], [7.058, 3.302, 5.64], [9.09, 8.195, 9.987], [5.488, 11.592, 16.776], [5.545, 3.432, 5.023], [0.199, 7.421, 7.536], [9.457, 2.241, 11.769], [10.243, 7.878, 21.323], [9.249, 1.655, 18.744], [5.082, 4.954, 23.494], [1.2, 4.956, 24.968], [3.837, 10.218, 20.538], [5.687, 6.832, 20.735], [6.498, 6.708, 23.011], [3.968, 6.703, 23.206], [3.642, 1.452, 25.016], [4.694, 1.861, 11.824], [7.746, 3.203, 24.594], [1.815, 2.884, 20.93], [9.219, 6.704, 23.206], [7.747, 10.202, 24.594], [6.719, 3.216, 16.9], [2.026, 1.82, 17.49], [10.973, 6.509, 19.292], [8.891, 8.452, 25.018], [6.451, 4.956, 24.966], [6.495, 3.206, 23.009], [3.9, 5.053, 18.821], [2.497, 10.201, 24.596], [4.227, 3.303, 17.127], [3.324, 6.282, 20.264], [2.496, 6.702, 24.597], [5.083, 8.454, 23.495], [7.889, 4.409, 20.829], [7.197, 7.163, 17.428], [2.496, 3.203, 24.594], [1.201, 1.456, 24.968], [2.55, 11.64, 20.735], [10.334, 4.954, 23.494], [10.333, 8.455, 23.494], [1.2, 8.458, 24.97], [1.246, 3.207, 23.011], [8.941, 4.899, 18.547], [5.28, 4.994, 21.485], [9.241, 6.309, 20.492], [6.62, 10.03, 17.27], [3.969, 10.202, 23.206], [2.694, 2.203, 14.888], [1.636, 7.168, 20.928], [8.892, 1.452, 25.017], [10.405, 4.86, 21.387], [6.146, 3.306, 20.759], [5.984, 4.872, 19.096], [3.641, 8.45, 25.019], [3.968, 3.205, 23.205], [7.506, 7.221, 20.29], [9.218, 10.204, 23.206], [9.322, 3.056, 20.331], [3.642, 4.953, 25.02], [2.405, 5.146, 17.57], [10.332, 1.454, 23.493], [7.842, 5.113, 15.472], [7.246, 5.042, 17.534], [10.488, 1.877, 21.357], [5.082, 1.454, 23.493], [6.45, 1.458, 24.967], [1.248, 6.708, 23.012], [9.219, 3.205, 23.204], [6.45, 8.457, 24.97], [7.001, 10.491, 20.979], [1.247, 10.207, 23.01], [1.824, 9.894, 16.213], [11.18, 3.53, 19.319], [7.747, 6.702, 24.596], [6.497, 10.207, 23.011], [3.476, 3.61, 20.046], [5.357, 8.579, 16.611], [8.892, 4.952, 25.019], [10.957, 4.968, 17.875], [7.776, 10.059, 15.414], [7.729, 7.82, 14.337], [5.299, 0.445, 13.946], [6.186, 10.098, 19.198], [9.789, 5.86, 13.65], [2.53, 8.832, 20.941], [5.49, 2.474, 17.452], [2.964, 4.828, 14.822], [5.646, 2.298, 18.947], [3.435, 10.058, 18.551], [5.026, 7.361, 18.776], [5.637, 7.276, 17.364], [5.283, 8.726, 21.355], [8.939, 6.396, 14.998], [11.194, 3.839, 16.183], [5.189, 5.933, 16.799], [10.86, 10.203, 18.733], [10.046, 6.504, 16.356], [1.927, 10.628, 17.724], [8.861, 10.103, 20.226], [7.668, 1.866, 20.857], [9.731, 9.097, 13.948], [8.58, 9.966, 17.774], [3.189, 3.329, 10.298], [8.16, 9.307, 14.186], [9.37, 10.643, 18.893], [6.064, 0.796, 12.518], [2.508, 3.577, 15.859], [5.261, 1.221, 21.352], [7.601, 10.043, 12.954]]}, "run_times": ["melt and quench of 2 cells with the learned potential PET-MAD, 64 runs (174 atoms): 2,265 to 5,448 s each on 4 vCPUs (AMD EPYC, Intel Xeon).", "r²SCAN relaxation, 127 runs (174 atoms): 117 to 1,138 s each on 16 vCPUs (AMD EPYC, Intel Xeon).", "HSE06 single point, 4 runs (174 atoms): 547 to 857 s each on 16 vCPUs (AMD EPYC)."]}